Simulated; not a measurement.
{"formula": "Ge2TeSe", "space_group": "Pmc2_1", "property": "Seebeck coefficient against doping and temperature", "of": {"carriers": "electrons"}, "method": {"name": "Boltzmann equation at a constant relaxation time, on r²SCAN's bands with spin–orbit coupling and without rVV10", "program": "The DFT code and BoltzTraP2 26.3.1", "known_error": "In our tests on 18 doped crystals with gaps under 1 eV in r²SCAN, it missed 76 measured coefficients by 24 μV/K in the median, and nine in ten by under 100. Our checks add no k-points between the lines that a note describes, so a value can occasionally be off by several times what they show, above all where many bands cross near an edge, as in a supercell."}, "notes": ["Each mass is that of one parabolic band with as many electrons and the same conductivity or Seebeck coefficient. Those are of the electrons alone, and count the undoped crystal's own among them.", "The values without an axis are for grains of all orientations side by side.", "While one sign of carrier conducts, the coefficient depends on how the relaxation time changes with energy, and not on its length. The second set of values has scattering in proportion to the density of states, which in doped crystals missed measurements by more, nearly always falling short, and sometimes had the wrong sign.", "Doping only moves the Fermi level in the static crystal's bands, which is crude at 10²¹ per cm³. Phonon drag and polarons are left out, and whether the crystal can be so doped or so heated isn't calculated."], "caution": "Some of these results are doubtful; see the notes after them.", "structure": {"cell": {"a": 4.072, "b": 4.213, "c": 11.829}, "sites": [["Ge", "2a", 0, 0.0604, 0], ["Ge", "2b", 0.5, 0.4622, 0.2355], ["Te", "2a", 0, 0.0589, 0.7636], ["Se", "2b", 0.5, 0.4644, 0.0196]], "relaxed_in": "r²SCAN+rVV10", "starting_structure": "a calculated one from the Alexandria database"}, "values": {"net_doping_per_cm3": [1e+18, 1e+19, 1e+20, 1e+21], "seebeck_coefficient_microvolt_per_K": {"300 K": [-417, -242, -99, -35], "600 K": [22, -235, -171, -70], "900 K": [52, -16, -201, -105]}, "seebeck_coefficient_with_scattering_by_density_of_states_microvolt_per_K": {"300 K": [-311, -150, -50, 1], "600 K": [-77, -194, -100, -9], "900 K": [-49, -84, -128, -25]}, "seebeck_coefficient_by_axis_microvolt_per_K": {"a": {"300 K": [-437, -254, -92, -38], "600 K": [45, -223, -160, -72], "900 K": [78, 11, -188, -105]}, "b": {"300 K": [-391, -223, -107, -31], "600 K": [23, -238, -184, -65], "900 K": [54, -17, -210, -101]}, "c": {"300 K": [-430, -254, -107, -38], "600 K": [-67, -269, -172, -77], "900 K": [-64, -120, -214, -120]}}, "conductivity_over_relaxation_time_1e18_per_ohm_m_s": {"300 K": [0.11, 1.1, 9.9, 69], "600 K": [0.79, 1.2, 9.2, 67], "900 K": [3.7, 3.7, 8.9, 65]}, "conductivity_over_relaxation_time_by_axis_1e18_per_ohm_m_s": {"a": {"300 K": [0.15, 1.5, 15, 89], "600 K": [1.2, 1.8, 13, 87], "900 K": [5.5, 5.4, 12, 84]}, "b": {"300 K": [0.14, 1.2, 10, 90], "600 K": [0.89, 1.4, 10, 87], "900 K": [4.3, 4.4, 11, 83]}, "c": {"300 K": [0.044, 0.44, 4.5, 28], "600 K": [0.3, 0.52, 4.2, 29], "900 K": [1.3, 1.4, 4.0, 29]}}, "undoped_seebeck_coefficient_microvolt_per_K": {"300 K": 113, "600 K": 73, "900 K": 60}, "undoped_seebeck_coefficient_with_scattering_by_density_of_states_microvolt_per_K": {"300 K": 51, "600 K": -45, "900 K": -44}, "undoped_seebeck_coefficient_by_axis_microvolt_per_K": {"a": {"300 K": 126, "600 K": 96, "900 K": 86}, "b": {"300 K": 82, "600 K": 75, "900 K": 62}, "c": {"300 K": 158, "600 K": -20, "900 K": -57}}, "undoped_conductivity_over_relaxation_time_1e18_per_ohm_m_s": {"300 K": 0.018, "600 K": 0.79, "900 K": 3.7}, "undoped_conductivity_over_relaxation_time_by_axis_1e18_per_ohm_m_s": {"a": {"300 K": 0.024, "600 K": 1.2, "900 K": 5.5}, "b": {"300 K": 0.021, "600 K": 0.89, "900 K": 4.3}, "c": {"300 K": 0.0082, "600 K": 0.3, "900 K": 1.3}}, "undoped_carriers_of_each_sign_per_cm3": {"300 K": 7e+16, "600 K": 3.7e+18, "900 K": 2e+19}, "fermi_level_above_the_conduction_band_bottom_eV": {"300 K": [-0.05, 0.02, 0.12, 0.39], "600 K": [-0.1, -0.05, 0.09, 0.37], "900 K": [-0.1, -0.08, 0.05, 0.35]}, "conductivity_mass_in_electron_masses": {"300 K": [0.26, 0.26, 0.28, 0.41], "600 K": [0.29, 0.29, 0.31, 0.42], "900 K": [0.32, 0.32, 0.34, 0.43]}, "seebeck_mass_in_electron_masses": {"300 K": [0.59, 0.64, 0.77, 1.2], "600 K": [0.74, 0.75, 0.81, 1.2], "900 K": [0.86, 0.86, 0.9, 1.3]}, "highest_power_factor_over_relaxation_time_1e10_W_per_m_K2_s": {"300 K": 9.8, "600 K": 33, "900 K": 72}, "doping_at_that_power_factor_per_cm3": {"300 K": 9e+19, "600 K": 1e+21, "900 K": 1e+21}, "seebeck_coefficient_at_that_power_factor_microvolt_per_K": {"300 K": -107, "600 K": -70, "900 K": -105}, "with_a_coefficient_of_at_least_100_microvolt_per_K": {"highest_power_factor_over_relaxation_time_1e10_W_per_m_K2_s": {"600 K": 29}, "doping_at_that_power_factor_per_cm3": {"600 K": 4e+20}, "seebeck_coefficient_at_that_power_factor_microvolt_per_K": {"600 K": -101}}, "gap_of_these_bands_eV": 0.24}, "ground_state": {"method": "r²SCAN+rVV10", "program": "dft", "energy_above_hull_meV_per_atom": 66, "magnetic_order": "none"}, "notes_on_the_results": {"notes": ["The undoped crystal's own electrons and holes change the coefficient by 10 μV/K or more up to 10¹⁹ per cm³ at 600 K and up to 10²⁰ at 900 K, and the second set's often at heavier doping and lower temperature too. Those values, of which some even have their sign reversed, hang on the gap, and on giving electrons and holes the same relaxation time. r²SCAN usually makes a gap too narrow. HSE06 gives these bands a gap of 0.36 eV.", "The bands have a gap of 0.24 eV, against a gap of 0.33 eV without spin–orbit coupling.", "Within 0.3 eV of their bottom, the conduction bands have minima at a point near k = (0.5, 0.02, 0) (2 valleys, in one spin–orbit branch), at the zone-boundary point k = (0.5, 0, 0) (one valley, in one spin–orbit branch, 0.02 eV higher), at a point near k = (0.05, 0.5, 0) (2 valleys, in one spin–orbit branch, 0.02 eV higher), at a point near k = (0.05, 0.5, 0) (2 valleys, in one spin–orbit branch, 0.07 eV higher) and further off at other points. Here k is in the reciprocal axes of the conventional cell. Valleys with a barrier of under 15 meV between them count as one. Where the coupling parts the spins, a valley that is named for a point may lie beside it. Where two bands cross, the interpolation can make the crossing look like a valley.", "The sums count the calculated bands' states within 1.2 eV of the band edges, with BoltzTraP2's limit on the Fermi function's argument (fd._FD_XMAX) set to 60. For the second set, our script finds the mean squared velocity at each energy in bins of 0.005 meV, on up to eight randomly shifted k-meshes.", "BoltzTraP2 interpolated the bands from 2,067 k-points that symmetry leaves distinct, and misses further points near the edges by about 1 meV. The crystal's lattice planes lie up to 11.8 Å apart, so each k-point near a band edge was put on a line of 16 across the zone, at right angles to those planes. As a check, the sums were repeated with lines of half as many, and with a Fourier series that is smoother from one line to the next, and on a coarser mesh of the interpolated bands, each time with other random shifts. That changes the given tables of Seebeck coefficients and conductivities by 5% or less, with a coefficient's size taken as at least 86 μV/K and at most 500.", "The undoped values hang on the gap, and the coefficient above all on the assumption that electrons and holes have the same relaxation time. At 600 and 900 K the two sets disagree even in its sign, so the bands alone don't settle it. At 300 K they hold only for a perfect crystal, since a real one's defects can outnumber so few carriers.", "The highest power factor is sought among the dopings of 10¹⁷ to 10²¹ per cm³ that give the coefficient the carriers' own sign, and leave the Fermi level within 0.5 eV of the gap. At 600 and 900 K it is still rising at one of those limits. At 600 K its coefficient is under 100 μV/K in size, so the carriers' own conduction of heat would leave a poor thermoelectric.", "The remaining notes are on the crystal's structure and ground state.", "In r²SCAN+rVV10, a gap as narrow as this crystal's is often half the real one, or less."]}, "run_times": {"this_property": ["r²SCAN single point, 2 runs (8 atoms): 8 s (50 k-points) and 15 s (196 k-points) on 4 vCPUs (Intel Xeon).", "r²SCAN single point with band energies (8 atoms, 120 k-points, bands at 145 k-points): 14 s on 16 vCPUs (AMD EPYC).", "r²SCAN single point with band energies, 4 runs (8 atoms, 120 k-points): from 12 s (bands at 25 k-points) to 17 s (bands at 52 k-points) on 4 vCPUs (Intel Xeon), summing to 57 s.", "r²SCAN+SOC single point with band energies, 4 runs (8 atoms, 100 k-points): from 21 s (bands at 48 k-points) to 83 s (bands at 256 k-points) on 16 vCPUs (AMD EPYC), summing to 3.7 min.", "r²SCAN+SOC single point with band energies, 6 runs (8 atoms, 100 k-points): from 4.4 min (bands at 230 k-points) to 12 min (bands at 229 k-points) on 4 vCPUs (Intel Xeon), summing to 46 min.", "BoltzTraP2, band interpolation and Boltzmann transport, 4 runs (8 atoms, 20 bands): from 47 s (1,413 irreducible k-points) to 92 s (2,067 irreducible k-points) on 4 vCPUs (AMD EPYC), summing to 4.4 min.", "BoltzTraP2, band interpolation and search for valleys (8 atoms, 20 bands, 697 irreducible k-points): 20 s on 4 vCPUs (AMD EPYC).", "Together these used 4.6 vCPU-hours."]}}